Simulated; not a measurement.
{"formula": "CuMnIn4S8", "space_group": "R3m", "property": "band gap", "method": {"name": "HSE06, without phonons or spin–orbit coupling", "program": "dft", "known_error": "In our tests HSE06 and r²SCAN disagreed on which magnets are half-metals, as on Co₂MnSi and Co₂FeSi, and we have no test of one spin's gap against measurement."}, "notes": ["HSE06 exaggerates a metal's splitting of the spins, and can make a half-metal of one that really has no such gap, or no moments.", "The calculation keeps the crystal's symmetry, so it could miss a gap that needs orbitals or charges to order, or atoms to pair.", "The remaining notes are on the crystal's structure and ground state.", "Without a U, r²SCAN can turn an insulating sulfide or selenide with moments into a metal, as r²SCAN did GaV₄S₈ in our tests, though most such metals had no gap in HSE06 either.", "r²SCAN can give a metal moments that are too large, or that the real one lacks, and can choose the wrong order."], "caution": "The crystal's structure or ground state is in some doubt; see the notes after the results.", "values": {"band_gap_eV": 0.0, "gap_of_one_spin_eV": 1.75}, "structure": {"cell": {"a": 7.524, "c": 18.283}, "sites": [["Cu", "3a", 0, 0, 0], ["Mn", "3a", 0, 0, 0.371], ["In", "3a", 0, 0, 0.755], ["In", "9b", 0.1599, 0.8401, 0.2124], ["S", "3a", 0, 0, 0.1291], ["S", "3a", 0, 0, 0.619], ["S", "9b", 0.1511, 0.8489, 0.4597], ["S", "9b", 0.1724, 0.8276, 0.9636]], "relaxed_in": "r²SCAN", "starting_structure": "a calculated one from the Alexandria database"}, "ground_state": {"method": "r²SCAN", "program": "dft", "energy_above_hull_meV_per_atom": 24, "band_gap_eV": 0.0, "magnetic_order": "ferromagnetic"}, "notes_on_the_results": {"notes": ["It is a half-metal in HSE06: the minority spin has a gap of 1.75 eV, with the Fermi level about 0.7 eV above the gap's lower edge.", "In r²SCAN it is a half-metal too.", "The remaining notes are on the crystal's structure and ground state.", "The Mn ions lie on a symmetry axis and, by a rough count from the net moment, may have their d level partly filled. Uniform strains that split it led to no clearly lower state, but no run started from a Jahn–Teller distortion that alternates from ion to ion. So r²SCAN could have missed a gap that needs such a distortion, or an order of the orbitals or charges.", "The ground state's Fermi level lies about 0.2 eV below a gap of about 0.4 eV, with 1 hole between them for every 14 atoms."]}, "run_times": {"this_property": ["HSE06 single point with band energies (14 atoms, 4×4×4 k-mesh, bands at 5 k-points, spin-polarised): 5.3 min on 16 vCPUs (AMD EPYC).", "HSE06 single point with band energies (14 atoms, 4×4×4 k-mesh, bands at 5 k-points, spin-polarised): 3.7 min on 32 vCPUs (AMD EPYC).", "PBEsol+U single point, 2 runs (14 atoms, 2×2×2 k-mesh, spin-polarised): 7 s each on 4 vCPUs (AMD EPYC).", "PBEsol+U search for the lowest filling of the orbitals (14 atoms, 2×2×2 k-mesh, spin-polarised, light settings): 7 s on 4 vCPUs (AMD EPYC).", "Together these used 3.4 vCPU-hours."]}}